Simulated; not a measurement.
{"formula": "C16H10CdN6S2", "space_group": "P-1", "property": "refractive index and optical absorption", "method": {"name": "r²SCAN+rVV10 by independent particles, moved to HSE06's gap, without excitons, local fields, phonons or spin–orbit coupling", "program": "dft", "known_error": "In our tests on 54 crystals with direct gaps over 1.2 eV, it missed the refractive index measured below the gap by 3% on average, while Abbe numbers were about a quarter too high, and absorption near the edge was often only half the measured."}, "notes": ["Local fields would lower the index and the absorption most for light polarised perpendicular to its layers. In our tests on four layered semiconductors, that index less the one within the layers was 0.2 to 0.6 too high, so a large birefringence may be half the real one, and a small one many times too small or of the wrong sign.", "The onsets share the error of HSE06's gap. In our tests on 150 semiconductors to which it gave 1 to 4 eV, HSE06 missed the measured gap by 0.3 eV on average, and was up to about 1 eV too narrow in ionic ones.", "Coordinates of k are in the reciprocal axes of the conventional cell.", "The remaining notes are on the crystal's structure and ground state.", "The gap in r²SCAN+rVV10 is typically 20 to 30% too narrow, by our tests."], "values": {"refractive_index_at_long_wavelengths": 1.96, "electronic_permittivity": 3.83, "refractive_index_at_589_nm": 2.05, "refractive_index_at_589_nm_by_polarisation": {"at 29° from b": 1.66, "at 27° from c": 1.93, "at 32° from a": 2.47}, "birefringence_at_long_wavelengths": 0.672, "birefringence_at_589_nm": 0.807, "abbe_number": 13, "onset_of_direct_absorption_at_1_per_μm_eV": 3.36, "onset_above_band_gap_eV": 0.12, "onset_of_direct_absorption_at_10_per_μm_eV": 3.55, "direct_absorption_at_589_nm_per_μm": 0, "efficiency_of_an_ideal_solar_cell_0.5_μm_thick_by_direct_absorption_percent": 1.8}, "structure": {"cell": {"a": 5.862, "b": 7.408, "c": 9.184, "alpha": 89.78, "beta": 74.81, "gamma": 87.78}, "sites": [["Cd", "1a", 0, 0, 0], ["C", "2i", 0.0772, 0.2332, 0.4661], ["C", "2i", 0.1335, 0.7229, 0.4276], ["C", "2i", 0.1524, 0.7933, 0.2829], ["C", "2i", 0.2472, 0.1276, 0.5106], ["C", "2i", 0.3229, 0.6111, 0.4637], ["C", "2i", 0.3277, 0.5859, 0.6142], ["C", "2i", 0.4643, 0.2173, 0.0698], ["C", "2i", 0.4988, 0.5236, 0.3501], ["N", "2i", 0.0191, 0.1079, 0.7525], ["N", "2i", 0.2213, 0.0675, 0.6504], ["N", "2i", 0.3578, 0.8489, 0.9162], ["H", "2i", 0.1123, 0.2793, 0.3506], ["H", "2i", 0.1994, 0.656, 0.7048], ["H", "2i", 0.3112, 0.7723, 0.192], ["H", "2i", 0.4137, 0.0892, 0.4302], ["H", "2i", 0.4986, 0.5368, 0.2327], ["S", "2i", 0.2192, 0.3138, 0.049]], "relaxed_in": "r²SCAN+rVV10", "starting_structure": "a measured one from the Crystallography Open Database"}, "ground_state": {"method": "r²SCAN+rVV10", "program": "dft", "energy_above_hull_meV_per_atom": 286, "magnetic_order": "none"}, "notes_on_the_results": {"notes": ["Every transition is moved up by 0.85 eV, which makes the least direct gap 3.33 eV, as in HSE06. The band gap in HSE06 is 3.24 eV, and without phonons nothing is absorbed between the two.", "The transition across r²SCAN+rVV10's least direct gap, at the zone-boundary point k = (0.5, 0, 0.5), is weak: its Kane energy 2|p|²/m is 0.04 eV, as a mean over polarisations. The first transition at that point whose mean Kane energy is 1 eV or more lies 0.86 eV higher.", "Some polarisation reaches 1 per μm at 3.34 eV, and at 3.50 eV all of them do, a spread of 0.16 eV. The first polarisation lies at 29° from b and the last at 24° from c, 80° apart.", "Up to 10 eV, the mean ε₂, smoothed, has peaks of 4.1 at 3.8 eV and 8.4 at 6.5 eV."]}, "run_times": {"this_property": ["HSE06 single point with band energies (35 atoms, 32 k-points, bands at 6 k-points): 38 s on 32 vCPUs (AMD EPYC).", "r²SCAN+rVV10 single point with independent-particle optics, 2 runs (35 atoms, 48 k-points): 20 s (1 k-point for the optics, 47 empty bands) and 4.8 min (90 empty bands) on 16 vCPUs (AMD EPYC).", "Together these used 1.7 vCPU-hours."]}}